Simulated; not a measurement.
{"formula": "W4Mo3Cr", "space_group": "P4/mmm", "property": "Bader charges", "method": {"name": "r²SCAN, with Bader's analysis of the density", "program": "our DFT code", "known_error": "In our tests on over 100 crystals, our DFT code's and VASP's mean charges of an element differed by 0.01 e in the median, and by about 0.3 e at most, in perchlorates, where our DFT code's match a calculation with all the electrons."}, "notes": ["Sites are numbered by element in the order of the structure's list, and are given only where an element's atoms differ by 0.05 e or more.", "A Bader charge is not an oxidation state: in a salt it's usually smaller, and in an alloy it also counts how the atoms share the space.", "Our own script averages the atoms' charges, and gives any maximum of the density on a bond between two like atoms of a non-metal or metalloid to those atoms.", "Electrons between the atoms, as in an electride, count as an atom's unless the density has a maximum there.", "The values leave out spin–orbit coupling.", "The remaining notes are on the crystal's structure and ground state.", "r²SCAN puts the magnetic metals Cr, Fe and Co too low in energy beside many of their compounds, so one that has been made can seem unstable, most of all where that element is among its competing phases."], "caution": "The crystal's structure or ground state is in some doubt; see the notes after the results.", "values": {"mean_charges_e": {"W": -0.1, "Mo": 0.04, "Cr": 0.28}, "charges_of_unlike_sites_e": {"W1": -0.05, "W2": -0.15}, "mean_basin_volumes_Å3": {"W": 16.6, "Mo": 14.8, "Cr": 11.2}}, "structure": {"cell": {"a": 3.127, "c": 12.492}, "sites": [["W", "2g", 0, 0, 0.1274], ["W", "2g", 0, 0, 0.3815], ["Mo", "1c", 0.5, 0.5, 0], ["Mo", "2h", 0.5, 0.5, 0.2546], ["Cr", "1d", 0.5, 0.5, 0.5]], "relaxed_in": "r²SCAN", "starting_structure": "a calculated one from the Alexandria database"}, "ground_state": {"method": "r²SCAN", "program": "our DFT code", "energy_above_hull_meV_per_atom": 62, "magnetic_order": "ferromagnetic", "kind_of_order_is_decided_in_this_method": false}, "notes_on_the_results": {"notes": ["The remaining notes are on the crystal's structure and ground state.", "The magnetic order is undecided, since the lowest states are too close to rank with confidence. DFT often gives a metal weak moments that the real one lacks, so this one's may not be real."]}, "run_times": {"this_property": ["Our DFT code, r²SCAN single point with Bader charges (8 atoms, 726 k-points, spin-polarised): 1.9 min on 4 vCPUs (AMD EPYC)."]}}